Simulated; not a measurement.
{"material": "amorphous SiO₂/largely crystalline HfO₂ with an oxide layer of 75% Sn and 25% Na", "family": "dipole layers between amorphous silica and largely crystalline hafnia", "design": {"dopant": "Na", "codopant": "Sn", "share": 75}, "added_cations_1e14_per_cm2": {"Na": 1.81, "Sn": 5.44}, "method": "Learned potentials made this structure. NEP89 quenched the two films, and PET-MAD relaxed them, and then, with every mass set to 25 u, melted the middle of the stack at 5000 K, held it at 3200 K for 4.5 ps, cooled it to 1400 K in 9 ps and then to 100 K, and relaxed it. r²SCAN at 500 eV (PAW, Γ point, dipole correction) then relaxed it for up to 12 steps, towards 0.12 eV/Å. Atoms tagged 0 stayed where the potentials put them, and those tagged 2 moved as one body. The undoped stacks' and crystalline oxides' values were calculated beforehand in the DFT code, with the same PAW files. A threshold shift is the vacuum step of a blank, which is the same stack with a layer of HfO₂, less this stack's.", "check_against_measurements": "This method missed its check: for six elements, differences between mean shifts were 0.32 V off, where 0.25 was allowed and predicting no change gives 0.44. That supports a large change's direction, and not its size. The other quantities are unchecked. No measured shift was compared for Na. No measured shift was compared for Sn.", "limits": "There is no silicon channel, gate metal or fixed charge, and the layer was put at the interface by hand. The potentials have no explicit long-range electrostatics. PET-MAD's energies favour large dipoles more than r²SCAN's do, so it probably exaggerates differences between layers. The slab's free faces can set its gap. The melt's height is fixed by an assumed volume for each oxide, which the added thickness mostly repeats.", "note": "This is one small glass. Its step scatters from glass to glass by 0.6 to 1.2 V, depending on the layer, so only the mean of many is a prediction. A state's shares are as the DFT code divides it among the atoms, and another division would give other shares.", "zero_of_the_shifts": "The blank only adds HfO₂ to HfO₂, which should shift nothing, yet its vacuum step lies 0.26 ± 0.05 V from that of the stack with no layer, for an unknown cause. So the zero of these shifts is unsure by about that much, and those from the blank were mostly more negative than the measured ones.", "threshold_shift_of_all_cells_V": {"mean": -0.454, "standard_error": 0.077, "cells": 123, "mean_from_the_stack_with_no_layer": -0.196}, "r2SCAN": {"vacuum_step_hafnia_less_silica_eV": -0.372, "slab_gap_eV": 2.972, "highest_filled_state_shares": {"O": 0.95, "Si": 0.0, "Hf": 0.04, "Na": 0.0, "Sn": 0.0}, "lowest_empty_state_shares": {"O": 0.6, "Si": 0.02, "Hf": 0.05, "Na": 0.02, "Sn": 0.31}, "threshold_shift_V": -2.014, "largest_force_left_eV_per_angstrom": 0.23, "dopants": {"Na": {"effective_coordination_number": 4.19, "oxygen_bond_angstrom": 2.437, "share_of_its_oxygens_on_Si": 0.78, "share_of_its_oxygens_on_Hf": 0.11}, "Sn": {"effective_coordination_number": 5.15, "oxygen_bond_angstrom": 2.049, "share_of_its_oxygens_on_Si": 0.32, "share_of_its_oxygens_on_Hf": 0.5}}, "Si_O_Si_bridges": 40, "oxygens_on_one_Si": 16, "O_O_bonds": 0}, "structure_from_the_learned_potentials": {"cell_angstrom": [10.5, 10.5, 29.0], "elements": "O Si Si Si O O O Si O O O Si Si O Si O Si Si Si O Si O O Si O O O Si Si O O O O O Si O O Si O O Si O O O O Si O O Si O O O O Si O Si O O O Si Si O O Si O O O O O O O O Hf O O Hf O O O O Hf O O Hf Hf O Hf O O O Hf O Hf O O O O O Hf O Hf O O O Hf O O Hf O O Hf Hf O O Hf O O O O Hf Hf O O O O Hf O Hf O O Hf O O O Hf O O O Hf O Hf O O Hf O O O Na O O O Sn Sn Sn O Sn O O O Sn Sn O O Na O", "tags": "111000111110010001101110010110011100010110000011001010110000011100100001212122111212211222111112212121112212111121222211221111222212112222221121111111111111111111111", "positions_angstrom": [[5.746, 4.818, 11.563], [5.257, 3.401, 10.969], [6.44, 7.302, 9.095], [1.159, 3.825, 5.927], [6.919, 7.622, 5.943], [6.469, 1.469, 6.164], [10.216, 4.216, 9.89], [9.835, 4.246, 11.478], [9.806, 2.693, 11.967], [7.859, 0.854, 11.127], [3.746, 9.457, 11.315], [8.874, 3.632, 6.253], [10.361, 4.846, 8.428], [9.54, 7.404, 13.182], [3.841, 4.795, 5.731], [1.033, 4.197, 7.514], [7.846, 0.888, 6.842], [6.95, 1.142, 9.826], [4.567, 9.577, 9.938], [4.77, 3.497, 5.332], [1.541, 7.892, 16.629], [10.082, 0.983, 10.043], [3.175, 2.569, 14.793], [8.081, 8.376, 6.827], [1.217, 0.791, 8.164], [8.376, 4.815, 11.778], [1.856, 8.238, 7.345], [7.982, 7.537, 13.662], [0.597, 10.451, 9.379], [8.982, 2.022, 6.546], [10.392, 9.069, 8.797], [4.552, 2.558, 12.157], [5.391, 8.189, 9.913], [1.981, 6.702, 17.76], [2.26, 1.358, 7.061], [3.602, 4.779, 7.33], [3.718, 9.927, 8.555], [9.39, 1.203, 11.482], [2.317, 4.683, 5.139], [6.468, 2.673, 10.147], [2.483, 1.869, 18.894], [7.567, 8.204, 8.386], [1.594, 2.268, 5.913], [10.159, 4.002, 5.301], [4.715, 6.122, 5.41], [6.066, 3.047, 6.215], [6.276, 3.93, 14.269], [5.613, 0.282, 9.965], [0.318, 7.854, 7.82], [0.245, 6.421, 8.594], [1.413, 9.906, 10.652], [8.157, 9.908, 6.286], [1.774, 1.2, 17.579], [4.162, 3.597, 8.273], [7.065, 1.296, 14.282], [7.075, 5.706, 11.495], [7.372, 3.883, 5.691], [3.384, 2.216, 7.874], [7.768, 0.681, 8.427], [3.17, 9.232, 7.178], [5.41, 7.195, 6.419], [4.091, 3.795, 9.865], [7.241, 6.235, 9.967], [2.256, 9.381, 11.967], [5.585, 6.609, 7.934], [2.811, 0.039, 6.285], [9.694, 0.674, 18.658], [9.612, 7.793, 6.7], [8.996, 4.578, 7.575], [4.389, 8.449, 6.487], [5.712, 3.369, 7.787], [7.043, 7.011, 12.418], [4.245, 10.498, 23.432], [0.502, 0.639, 15.442], [5.718, 10.5, 22.048], [5.914, 1.559, 18.081], [2.953, 8.756, 23.805], [8.238, 6.998, 21.853], [6.984, 10.338, 18.281], [5.921, 3.546, 18.828], [0.805, 4.944, 18.437], [8.241, 3.499, 21.854], [10.049, 3.342, 18.52], [4.246, 3.499, 23.435], [6.83, 5.252, 22.339], [4.578, 0.292, 14.395], [8.227, 7.105, 19.727], [5.713, 7.0, 22.045], [0.146, 1.748, 23.856], [0.146, 8.75, 23.858], [0.687, 9.879, 19.194], [9.515, 8.824, 19.786], [8.02, 4.038, 18.801], [9.454, 5.789, 18.757], [8.23, 10.322, 16.103], [2.992, 10.5, 21.847], [5.393, 8.748, 23.861], [4.048, 8.449, 18.957], [9.498, 3.499, 23.436], [5.752, 8.188, 16.108], [1.579, 5.253, 22.334], [4.094, 1.645, 19.156], [6.904, 7.077, 18.088], [9.817, 0.194, 12.664], [1.583, 1.751, 22.332], [0.462, 7.002, 22.043], [6.924, 8.721, 20.172], [6.833, 1.749, 22.341], [2.561, 3.516, 18.906], [7.586, 4.72, 16.927], [10.179, 1.865, 17.101], [5.715, 8.789, 18.121], [5.718, 3.5, 22.048], [7.29, 5.334, 20.216], [1.582, 8.752, 22.331], [0.467, 0.001, 22.042], [0.144, 5.25, 23.858], [5.391, 5.25, 23.861], [7.052, 1.642, 20.163], [4.36, 3.748, 20.014], [9.495, 7.0, 23.435], [8.244, 10.493, 21.855], [4.332, 5.618, 19.842], [7.64, 6.582, 14.902], [5.022, 10.455, 16.995], [8.166, 10.474, 19.808], [2.99, 3.502, 21.851], [9.5, 10.497, 23.434], [8.204, 5.252, 23.809], [8.206, 1.752, 23.81], [2.535, 0.226, 15.164], [2.95, 5.255, 23.804], [9.308, 2.476, 15.291], [5.611, 2.354, 16.254], [6.831, 8.75, 22.338], [2.986, 7.009, 21.849], [0.465, 3.502, 22.043], [2.954, 1.752, 23.804], [4.242, 7.001, 23.433], [5.394, 1.749, 23.861], [2.938, 7.038, 19.725], [7.57, 9.104, 13.884], [8.204, 8.749, 23.811], [6.299, 6.21, 16.282], [1.535, 5.517, 20.183], [1.71, 8.599, 20.266], [7.94, 2.284, 17.557], [2.296, 3.499, 12.545], [0.716, 7.098, 15.491], [0.675, 8.908, 17.531], [4.486, 5.354, 16.282], [2.902, 4.419, 15.627], [6.296, 10.027, 15.298], [0.874, 6.582, 13.576], [1.563, 1.274, 20.08], [5.12, 2.251, 14.098], [2.148, 10.311, 13.278], [1.248, 4.057, 16.622], [1.662, 7.9, 12.271], [7.434, 3.081, 15.657], [9.127, 0.453, 14.488], [2.406, 5.354, 13.973], [0.469, 5.069, 12.246], [9.97, 8.155, 11.089], [2.61, 8.894, 15.887]]}, "structure_after_r2SCAN": {"cell_angstrom": [10.5, 10.5, 29.0], "elements": "O Si Si Si O O O Si O O O Si Si O Si O Si Si Si O Si O O Si O O O Si Si O O O O O Si O O Si O O Si O O O O Si O O Si O O O O Si O Si O O O Si Si O O Si O O O O O O O O Hf O O Hf O O O O Hf O O Hf Hf O Hf O O O Hf O Hf O O O O O Hf O Hf O O O Hf O O Hf O O Hf Hf O O Hf O O O O Hf Hf O O O O Hf O Hf O O Hf O O O Hf O O O Hf O Hf O O Hf O O O Na O O O Sn Sn Sn O Sn O O O Sn Sn O O Na O", "tags": "111000111110010001101110010110011100010110000011001010110000011100100001212122111212211222111112212121112212111121222211221111222212112222221121111111111111111111111", "positions_angstrom": [[5.818, 4.807, 11.538], [5.359, 3.39, 10.935], [6.45, 7.296, 9.091], [1.159, 3.825, 5.927], [6.919, 7.622, 5.943], [6.469, 1.469, 6.164], [10.296, 4.179, 9.876], [9.93, 4.202, 11.466], [9.806, 2.656, 11.953], [7.872, 0.782, 11.127], [3.82, 9.514, 11.297], [8.874, 3.632, 6.253], [10.361, 4.846, 8.428], [9.703, 7.289, 13.098], [3.841, 4.795, 5.731], [1.033, 4.197, 7.514], [7.846, 0.888, 6.842], [6.989, 1.142, 9.822], [4.608, 9.607, 9.912], [4.77, 3.497, 5.332], [1.885, 7.829, 16.453], [10.09, 0.942, 10.05], [3.455, 2.543, 14.708], [8.081, 8.376, 6.827], [1.217, 0.791, 8.164], [8.486, 4.818, 11.709], [1.856, 8.238, 7.345], [8.155, 7.424, 13.598], [0.623, 10.435, 9.378], [8.982, 2.022, 6.546], [10.392, 9.069, 8.797], [4.727, 2.502, 12.119], [5.431, 8.22, 9.9], [2.373, 6.617, 17.537], [2.26, 1.358, 7.061], [3.602, 4.779, 7.33], [3.718, 9.927, 8.555], [9.4, 1.169, 11.488], [2.317, 4.683, 5.139], [6.59, 2.697, 10.113], [2.926, 1.845, 18.675], [7.567, 8.204, 8.386], [1.594, 2.268, 5.913], [10.159, 4.002, 5.301], [4.715, 6.122, 5.41], [6.066, 3.047, 6.215], [6.629, 3.853, 14.065], [5.616, 0.342, 9.91], [0.318, 7.854, 7.82], [0.245, 6.421, 8.594], [1.46, 9.891, 10.64], [8.157, 9.908, 6.286], [2.265, 1.175, 17.331], [4.162, 3.597, 8.273], [7.34, 1.21, 14.212], [7.163, 5.67, 11.453], [7.372, 3.883, 5.691], [3.384, 2.216, 7.874], [7.768, 0.681, 8.427], [3.17, 9.232, 7.178], [5.41, 7.195, 6.419], [4.148, 3.765, 9.87], [7.255, 6.21, 9.927], [2.347, 9.402, 11.952], [5.585, 6.609, 7.934], [2.811, 0.039, 6.285], [10.147, 0.686, 18.41], [9.612, 7.793, 6.7], [8.996, 4.578, 7.575], [4.389, 8.449, 6.487], [5.712, 3.369, 7.787], [7.15, 6.951, 12.391], [4.735, 10.541, 23.255], [0.744, 0.58, 15.409], [6.208, 10.542, 21.87], [6.248, 1.586, 17.85], [3.443, 8.798, 23.628], [8.728, 7.04, 21.676], [7.252, 10.434, 18.304], [6.283, 3.493, 18.733], [1.137, 4.943, 18.326], [8.731, 3.541, 21.677], [10.405, 3.331, 18.516], [4.736, 3.541, 23.258], [7.32, 5.294, 22.162], [4.811, 0.255, 14.26], [8.65, 7.103, 19.553], [6.203, 7.042, 21.868], [0.636, 1.791, 23.678], [0.636, 8.792, 23.681], [1.114, 9.883, 19.016], [9.953, 8.883, 19.624], [8.368, 3.8, 18.919], [9.912, 5.852, 18.636], [8.401, 10.089, 16.002], [3.482, 10.542, 21.67], [5.883, 8.79, 23.683], [4.46, 8.42, 18.751], [9.987, 3.541, 23.258], [6.034, 8.108, 16.016], [2.069, 5.296, 22.156], [4.51, 1.612, 19.002], [7.303, 7.101, 17.968], [9.888, 0.141, 12.629], [2.073, 1.793, 22.155], [0.952, 7.045, 21.865], [7.396, 8.746, 20.021], [7.323, 1.791, 22.163], [2.978, 3.497, 18.656], [7.9, 4.675, 16.92], [10.618, 2.022, 16.932], [6.138, 8.806, 17.989], [6.207, 3.542, 21.871], [7.705, 5.35, 20.057], [2.072, 8.794, 22.154], [0.956, 0.043, 21.865], [0.634, 5.293, 23.681], [5.881, 5.293, 23.684], [7.814, 1.892, 19.958], [4.696, 3.785, 19.844], [9.985, 7.042, 23.258], [8.734, 10.535, 21.678], [4.768, 5.645, 19.673], [7.886, 6.451, 14.836], [5.395, 10.443, 16.816], [8.648, 10.526, 19.622], [3.48, 3.544, 21.674], [9.99, 10.539, 23.257], [8.694, 5.294, 23.632], [8.696, 1.794, 23.633], [2.812, 0.205, 15.111], [3.44, 5.298, 23.627], [9.612, 2.45, 15.129], [5.885, 2.427, 16.097], [7.321, 8.792, 22.161], [3.476, 7.051, 21.672], [0.955, 3.544, 21.866], [3.444, 1.795, 23.627], [4.732, 7.044, 23.256], [5.884, 1.791, 23.684], [3.344, 7.041, 19.54], [7.738, 8.987, 13.734], [8.694, 8.791, 23.634], [6.608, 6.136, 16.279], [1.993, 5.487, 20.015], [2.17, 8.622, 20.085], [8.309, 2.243, 17.348], [2.496, 3.425, 12.534], [0.938, 7.086, 15.376], [1.102, 8.858, 17.4], [4.781, 5.252, 16.202], [3.168, 4.366, 15.556], [6.518, 9.906, 15.105], [1.051, 6.512, 13.484], [1.992, 1.282, 19.858], [5.422, 2.205, 14.021], [2.265, 10.372, 13.23], [1.447, 3.904, 16.496], [1.815, 7.907, 12.264], [7.763, 3.152, 15.549], [9.362, 0.416, 14.526], [2.606, 5.312, 13.932], [0.607, 4.935, 12.262], [9.919, 8.547, 11.291], [2.939, 8.82, 15.679]]}, "run_times": ["melt and quench of 2 cells with the learned potential PET-MAD, 64 runs (165 atoms): 2,116 to 9,102 s each on 4 vCPUs (AMD EPYC, Intel Xeon).", "r²SCAN relaxation, 128 runs (165 atoms): 138 to 1,027 s each on 16 vCPUs (AMD EPYC, Intel Xeon).", "HSE06 single point, 4 runs (165 atoms): 750 to 912 s each on 16 vCPUs (Intel Xeon)."]}